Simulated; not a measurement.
{"formula": "Zr10CuSn7", "space_group": "P-31m", "property": "optical response and colour of a metal", "method": {"name": "r²SCAN", "program": "dft", "known_error": "In our tests on 21 metals, its reflectance near 633 nm missed the measured one by 4 percentage points in the median, but by 19 to 28 in copper, TiN and AuAl₂, and in an earlier test by 38 in VN."}, "notes": ["The spectrum is that of independent particles, without local fields or spin–orbit coupling. The free electrons' damping isn't calculated, but taken as 0.1 eV. The transitions between bands are smeared by 0.1 eV, and their lifetimes, which would smooth peaks and dips, are left out.", "A reflectance is a flat surface's at normal incidence, and the colour is that of its mirror reflection in daylight. They and ε are means over polarisations. The film is free-standing and has that mean ε, and the sunlight is AM1.5G. The sphere is far smaller than the wavelength, and a value for a range is a mean over photon energy.", "The lowest plasmon is taken as the first energy at which ε₁ rises through zero with an ε₂ under 2, or under 5 if that zero is sharp. The strongest peak of energy loss can lie far higher. Over 8 eV ε₁ often grazes zero, so the plasmon can be many eV wide, and another zero could have counted. Its energy hasn't been tested against measurement."], "structure": {"cell": {"a": 8.728, "c": 5.919}, "sites": [["Zr", "2c", "1/3", "2/3", 0], ["Zr", "2d", "1/3", "2/3", 0.5], ["Zr", "6k", 0.2709, 0, 0.2381], ["Cu", "1a", 0, 0, 0], ["Sn", "1b", 0, 0, 0.5], ["Sn", "6k", 0.3863, 0, 0.746]], "relaxed_in": "r²SCAN", "starting_structure": "a guess, made by putting other elements into another crystal's structure, and relaxing or resizing it with learned potentials"}, "values": {"unscreened_plasma_energy_of_free_electrons_eV": 2.48, "least_unscreened_plasma_energy_over_polarisations_eV": 1.79, "polarisation_of_plasmon_and_onset": "along c", "lowest_plasmon_eV": 16.08, "interband_onset_eV": null, "reflectance_percent": {"450 nm": 45, "550 nm": 48, "633 nm": 48, "650 nm": 49}, "permittivity_at_633_nm": {"ε1": 5.8, "ε2": 18}, "interband_ε2": {"0.5 eV": 59, "0.75 eV": 32, "1 eV": 26, "1.25 eV": 22, "1.5 eV": 19, "2 eV": 18, "3 eV": 14, "5 eV": 12}, "colour_CIELAB": {"L*": 75, "a*": -1, "b*": 3, "C*": 3}, "sunlight_absorbed_by_an_opaque_piece_percent": 49, "daylight_through_a_10_nm_film_percent": 25, "width_of_hyperbolic_range_eV": 0.0, "absorption_of_a_small_sphere_in_water_um2_per_um3": {"400 to 700 nm": 14, "700 to 1350 nm": 5.5}, "mean_interband_ε2_from_800_to_2500_nm": 29}, "ground_state": {"method": "r²SCAN", "program": "dft", "energy_above_hull_meV_per_atom": 0, "magnetic_order": "none"}, "notes_on_the_results": {"notes": ["The free electrons' plasma energy is 2.48 eV (1.8 across c and 3.5 along c). The plasmon is given for light polarised along c, where the crystal conducts best. That polarisation's ε₁ first rises through zero at 2.01 eV, but with an ε₂ of 14 that is too damped to count as a plasmon. The lowest zero that is sharp, or has little loss, is the plasmon at 16.08 eV.", "For light polarised along c, the ε₂ of the transitions between bands is already over 1 at 0.3 eV, the lowest energy that is looked at, so no onset is given. A clear window, in which it stays under 1 just above the plasmon, is looked for only where the plasmon lies under 5 eV.", "At 633 nm, by axis, ε is 9.0 + 19i across c and −0.45 + 15i along c.", "The absorption of a small sphere of it in water has no strong, clear peak between 0.5 and 5 eV, but rises to 42 μm² per μm³ by 5 eV. The sphere's plasmon needs ε₁ near −3.5 and a small ε₂.", "From 0.52 eV to 2.00 eV, ε₁ is negative for one polarisation and positive for another, and that is the widest of several such stretches. But to count as hyperbolic it has to be larger in size than ε₂ in both, and no such range is 0.05 eV wide. Within that stretch it comes nearest at 0.92 eV, where ε is 5.4 + 26i across c and −5.9 + 29i along c."]}, "run_times": {"this_property": ["r²SCAN single point with independent-particle optics (18 atoms, 200 k-points, 281 bands, k·p interpolation between the k-points): 85 s on 16 vCPUs (AMD EPYC)."]}}